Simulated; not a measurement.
{"series": "Responses to fields and strains: AlN with 12 Mg on cation sites and 12 X on cation sites, in a cell of 48 formula units, stress-free", "what_changes": "the element X", "about": "These values are gathered from the members' own records, and the series may have further members that aren't given here. A pair of members is compared in the methods that have both. The methods disagree on it if two put it in opposite orders, each by more than any stated margin, and it's otherwise too close to tell if one is within that margin. Signs are counted likewise. A percentage is null where the mean size is within the margin. Agreement between methods doesn't show that they're right.", "quantities": [{"quantity": "the wurtzite phase's static permittivity along c", "methods_and_checks": ["DFT, for one domain at 0 K, from structures that the learned potential PET-MAD proposed. Each functional has its own relaxations. Against measurements, the static permittivity of stress-free cells in r²SCAN+rVV10 had errors of −35 to +15% (9 values) in AlN and its alloys."], "members": [{"member": "Ti", "r²SCAN+rVV10": 12.39, "r²SCAN": 12.36, "PBEsol": 13.41, "LDA": 13.25, "HSE06": 12.2}, {"member": "Zr", "r²SCAN+rVV10": 15.92, "r²SCAN": 15.76, "PBEsol": 17.64, "LDA": 17.62, "HSE06": 16.05}, {"member": "Hf", "r²SCAN+rVV10": 14.56, "r²SCAN": 14.28, "PBEsol": 16.06, "LDA": 16.26, "HSE06": 14.77}, {"member": "Si", "r²SCAN+rVV10": 9.44, "r²SCAN": 9.47, "PBEsol": 10.13, "LDA": 9.85, "HSE06": 9.41}, {"member": "Ge", "r²SCAN+rVV10": 9.64, "r²SCAN": 9.68, "PBEsol": 10.37, "LDA": 10.05, "HSE06": 9.53}, {"member": "Sn", "r²SCAN+rVV10": 10.8, "r²SCAN": 10.81, "PBEsol": 11.72, "LDA": 11.35, "HSE06": 10.51}], "agreement": {"margin": 0.05, "all methods": {"on_each_member's_sign": {"agree": 6, "disagree": 0}, "on_each_pair's_order": {"agree": 15, "disagree": 0}}, "r²SCAN against r²SCAN+rVV10": {"on_each_member's_sign": {"agree": 6, "disagree": 0}, "on_each_pair's_order": {"agree": 15, "disagree": 0}, "mean_difference": -0.065, "mean_absolute_difference_as_percent_of_the_mean_size": 0.8, "mean_absolute_difference_in_changes_between_members_as_percent_of_their_mean_size": 4.5}, "PBEsol against r²SCAN+rVV10": {"on_each_member's_sign": {"agree": 6, "disagree": 0}, "on_each_pair's_order": {"agree": 15, "disagree": 0}, "mean_difference": 1.1, "mean_absolute_difference_as_percent_of_the_mean_size": 9.0, "mean_absolute_difference_in_changes_between_members_as_percent_of_their_mean_size": 15.5}, "LDA against r²SCAN+rVV10": {"on_each_member's_sign": {"agree": 6, "disagree": 0}, "on_each_pair's_order": {"agree": 15, "disagree": 0}, "mean_difference": 0.938, "mean_absolute_difference_as_percent_of_the_mean_size": 7.7, "mean_absolute_difference_in_changes_between_members_as_percent_of_their_mean_size": 21.8}, "HSE06 against r²SCAN+rVV10": {"on_each_member's_sign": {"agree": 6, "disagree": 0}, "on_each_pair's_order": {"agree": 15, "disagree": 0}, "mean_difference": -0.0467, "mean_absolute_difference_as_percent_of_the_mean_size": 1.3, "mean_absolute_difference_in_changes_between_members_as_percent_of_their_mean_size": 7.3}}}, {"quantity": "the wurtzite phase's e33, in C/m²", "methods_and_checks": ["DFT, for one domain at 0 K, from structures that the learned potential PET-MAD proposed. Each functional has its own relaxations. Against measurements, the constants e of stress-free cells in r²SCAN+rVV10 had errors of −13 to +24% (14 values) in AlN and its alloys."], "members": [{"member": "Ti", "r²SCAN+rVV10": 2.08, "r²SCAN": 1.97, "PBEsol": 2.19, "LDA": 2.37, "HSE06": 2.01}, {"member": "Zr", "r²SCAN+rVV10": 3.2, "r²SCAN": 3.1, "PBEsol": 3.47, "LDA": 3.61, "HSE06": 3.27}, {"member": "Hf", "r²SCAN+rVV10": 3.27, "r²SCAN": 3.12, "PBEsol": 3.51, "LDA": 3.73, "HSE06": 3.31}, {"member": "Si", "r²SCAN+rVV10": 1.48, "r²SCAN": 1.42, "PBEsol": 1.54, "LDA": 1.61, "HSE06": 1.48}, {"member": "Ge", "r²SCAN+rVV10": 1.28, "r²SCAN": 1.22, "PBEsol": 1.31, "LDA": 1.38, "HSE06": 1.28}, {"member": "Sn", "r²SCAN+rVV10": 1.6, "r²SCAN": 1.53, "PBEsol": 1.6, "LDA": 1.68, "HSE06": 1.56}], "agreement": {"margin": 0.015, "all methods": {"on_each_member's_sign": {"agree": 6, "disagree": 0}, "on_each_pair's_order": {"agree": 15, "disagree": 0}}, "r²SCAN against r²SCAN+rVV10": {"on_each_member's_sign": {"agree": 6, "disagree": 0}, "on_each_pair's_order": {"agree": 15, "disagree": 0}, "mean_difference": -0.0917, "mean_absolute_difference_as_percent_of_the_mean_size": 4.3, "mean_absolute_difference_in_changes_between_members_as_percent_of_their_mean_size": 4.0}, "PBEsol against r²SCAN+rVV10": {"on_each_member's_sign": {"agree": 6, "disagree": 0}, "on_each_pair's_order": {"agree": 15, "disagree": 0}, "mean_difference": 0.118, "mean_absolute_difference_as_percent_of_the_mean_size": 5.5, "mean_absolute_difference_in_changes_between_members_as_percent_of_their_mean_size": 13.0}, "LDA against r²SCAN+rVV10": {"on_each_member's_sign": {"agree": 6, "disagree": 0}, "on_each_pair's_order": {"agree": 15, "disagree": 0}, "mean_difference": 0.245, "mean_absolute_difference_as_percent_of_the_mean_size": 11.4, "mean_absolute_difference_in_changes_between_members_as_percent_of_their_mean_size": 19.2}, "HSE06 against r²SCAN+rVV10": {"on_each_member's_sign": {"agree": 6, "disagree": 0}, "on_each_pair's_order": {"agree": 15, "disagree": 0}, "mean_difference": 0.0, "mean_absolute_difference_as_percent_of_the_mean_size": 1.7, "mean_absolute_difference_in_changes_between_members_as_percent_of_their_mean_size": 6.0}}}, {"quantity": "the wurtzite phase's d33 with its plane clamped, in pm/V", "methods_and_checks": ["DFT, for one domain at 0 K, from structures that the learned potential PET-MAD proposed. Each functional has its own relaxations. Against measurements, the constants d of stress-free cells in r²SCAN+rVV10 had errors of −22 to +28% (9 values) in AlN and its alloys."], "members": [{"member": "Ti", "r²SCAN+rVV10": 9.96, "r²SCAN": 9.24, "PBEsol": 11.67, "LDA": 12.67, "HSE06": 9.4}, {"member": "Zr", "r²SCAN+rVV10": 19.47, "r²SCAN": 18.71, "PBEsol": 24.65, "LDA": 24.36, "HSE06": 20.56}, {"member": "Hf", "note": "Its own record lists a doubt. The wurtzite phase's softest strain has a modulus of 62 GPa in r²SCAN+rVV10, 67 GPa in r²SCAN, 43 GPa in PBEsol, 40 GPa in LDA and 60 GPa in HSE06, so the constants d that involve it are uncertain.", "r²SCAN+rVV10": 20.92, "r²SCAN": 19.47, "PBEsol": 26.19, "LDA": 26.9, "HSE06": 21.56}, {"member": "Si", "r²SCAN+rVV10": 4.39, "r²SCAN": 4.25, "PBEsol": 4.96, "LDA": 4.94, "HSE06": 4.43}, {"member": "Ge", "r²SCAN+rVV10": 3.9, "r²SCAN": 3.76, "PBEsol": 4.33, "LDA": 4.32, "HSE06": 3.92}, {"member": "Sn", "r²SCAN+rVV10": 5.76, "r²SCAN": 5.53, "PBEsol": 6.16, "LDA": 6.16, "HSE06": 5.59}], "agreement": {"margin": 0.05, "all methods": {"on_each_member's_sign": {"agree": 6, "disagree": 0}, "on_each_pair's_order": {"agree": 15, "disagree": 0}}, "r²SCAN against r²SCAN+rVV10": {"on_each_member's_sign": {"agree": 6, "disagree": 0}, "on_each_pair's_order": {"agree": 15, "disagree": 0}, "mean_difference": -0.573, "mean_absolute_difference_as_percent_of_the_mean_size": 5.3, "mean_absolute_difference_in_changes_between_members_as_percent_of_their_mean_size": 6.6}, "PBEsol against r²SCAN+rVV10": {"on_each_member's_sign": {"agree": 6, "disagree": 0}, "on_each_pair's_order": {"agree": 15, "disagree": 0}, "mean_difference": 2.26, "mean_absolute_difference_as_percent_of_the_mean_size": 21.1, "mean_absolute_difference_in_changes_between_members_as_percent_of_their_mean_size": 29.5}, "LDA against r²SCAN+rVV10": {"on_each_member's_sign": {"agree": 6, "disagree": 0}, "on_each_pair's_order": {"agree": 15, "disagree": 0}, "mean_difference": 2.49, "mean_absolute_difference_as_percent_of_the_mean_size": 23.2, "mean_absolute_difference_in_changes_between_members_as_percent_of_their_mean_size": 32.3}, "HSE06 against r²SCAN+rVV10": {"on_each_member's_sign": {"agree": 6, "disagree": 0}, "on_each_pair's_order": {"agree": 15, "disagree": 0}, "mean_difference": 0.177, "mean_absolute_difference_as_percent_of_the_mean_size": 3.9, "mean_absolute_difference_in_changes_between_members_as_percent_of_their_mean_size": 8.0}}}, {"quantity": "the wurtzite phase's thickness coupling kt², in %", "methods_and_checks": ["DFT, for one domain at 0 K, from structures that the learned potential PET-MAD proposed. Each functional has its own relaxations. Against measurements, the coupling of stress-free cells in r²SCAN+rVV10 had errors of −4 to +94% (7 values) in AlN and its alloys."], "members": [{"member": "Ti", "r²SCAN+rVV10": 15.9, "r²SCAN": 14.3, "PBEsol": 17.7, "LDA": 20.4, "HSE06": 14.9}, {"member": "Zr", "r²SCAN+rVV10": 30.7, "r²SCAN": 29.3, "PBEsol": 35.4, "LDA": 36.0, "HSE06": 32.1}, {"member": "Hf", "r²SCAN+rVV10": 34.7, "r²SCAN": 32.5, "PBEsol": 39.3, "LDA": 41.0, "HSE06": 35.3}, {"member": "Si", "r²SCAN+rVV10": 7.2, "r²SCAN": 6.7, "PBEsol": 7.8, "LDA": 8.4, "HSE06": 7.3}, {"member": "Ge", "r²SCAN+rVV10": 5.5, "r²SCAN": 5.1, "PBEsol": 5.8, "LDA": 6.3, "HSE06": 5.6}, {"member": "Sn", "r²SCAN+rVV10": 8.8, "r²SCAN": 8.1, "PBEsol": 8.7, "LDA": 9.3, "HSE06": 8.6}], "agreement": {"margin": 0.15, "all methods": {"on_each_member's_sign": {"agree": 6, "disagree": 0}, "on_each_pair's_order": {"agree": 15, "disagree": 0}}, "r²SCAN against r²SCAN+rVV10": {"on_each_member's_sign": {"agree": 6, "disagree": 0}, "on_each_pair's_order": {"agree": 15, "disagree": 0}, "mean_difference": -1.13, "mean_absolute_difference_as_percent_of_the_mean_size": 6.6, "mean_absolute_difference_in_changes_between_members_as_percent_of_their_mean_size": 5.8}, "PBEsol against r²SCAN+rVV10": {"on_each_member's_sign": {"agree": 6, "disagree": 0}, "on_each_pair's_order": {"agree": 15, "disagree": 0}, "mean_difference": 1.98, "mean_absolute_difference_as_percent_of_the_mean_size": 11.8, "mean_absolute_difference_in_changes_between_members_as_percent_of_their_mean_size": 17.0}, "LDA against r²SCAN+rVV10": {"on_each_member's_sign": {"agree": 6, "disagree": 0}, "on_each_pair's_order": {"agree": 15, "disagree": 0}, "mean_difference": 3.1, "mean_absolute_difference_as_percent_of_the_mean_size": 18.1, "mean_absolute_difference_in_changes_between_members_as_percent_of_their_mean_size": 20.5}, "HSE06 against r²SCAN+rVV10": {"on_each_member's_sign": {"agree": 6, "disagree": 0}, "on_each_pair's_order": {"agree": 15, "disagree": 0}, "mean_difference": 0.167, "mean_absolute_difference_as_percent_of_the_mean_size": 3.3, "mean_absolute_difference_in_changes_between_members_as_percent_of_their_mean_size": 6.4}}}, {"quantity": "the wurtzite phase's C33, in GPa", "methods_and_checks": ["DFT, for one domain at 0 K, from structures that the learned potential PET-MAD proposed. Each functional has its own relaxations. Against measurements, the stiffness of stress-free cells in r²SCAN+rVV10 had errors of −16 to +14% (19 values) in AlN and its alloys."], "members": [{"member": "Ti", "r²SCAN+rVV10": 209.0, "r²SCAN": 214.0, "PBEsol": 188.0, "LDA": 187.0, "HSE06": 214.0}, {"member": "Zr", "r²SCAN+rVV10": 164.0, "r²SCAN": 166.0, "PBEsol": 141.0, "LDA": 148.0, "HSE06": 159.0}, {"member": "Hf", "r²SCAN+rVV10": 157.0, "r²SCAN": 160.0, "PBEsol": 134.0, "LDA": 138.0, "HSE06": 153.0}, {"member": "Si", "r²SCAN+rVV10": 336.0, "r²SCAN": 335.0, "PBEsol": 310.0, "LDA": 326.0, "HSE06": 335.0}, {"member": "Ge", "r²SCAN+rVV10": 327.0, "r²SCAN": 326.0, "PBEsol": 303.0, "LDA": 319.0, "HSE06": 327.0}, {"member": "Sn", "r²SCAN+rVV10": 278.0, "r²SCAN": 277.0, "PBEsol": 260.0, "LDA": 273.0, "HSE06": 280.0}], "agreement": {"margin": 1.5, "all methods": {"on_each_member's_sign": {"agree": 6, "disagree": 0}, "on_each_pair's_order": {"agree": 15, "disagree": 0}}, "r²SCAN against r²SCAN+rVV10": {"on_each_member's_sign": {"agree": 6, "disagree": 0}, "on_each_pair's_order": {"agree": 15, "disagree": 0}, "mean_difference": 1.17, "mean_absolute_difference_as_percent_of_the_mean_size": 0.9, "mean_absolute_difference_in_changes_between_members_as_percent_of_their_mean_size": 3.1}, "PBEsol against r²SCAN+rVV10": {"on_each_member's_sign": {"agree": 6, "disagree": 0}, "on_each_pair's_order": {"agree": 15, "disagree": 0}, "mean_difference": -22.5, "mean_absolute_difference_as_percent_of_the_mean_size": 9.2, "mean_absolute_difference_in_changes_between_members_as_percent_of_their_mean_size": 3.4}, "LDA against r²SCAN+rVV10": {"on_each_member's_sign": {"agree": 6, "disagree": 0}, "on_each_pair's_order": {"agree": 15, "disagree": 0}, "mean_difference": -13.3, "mean_absolute_difference_as_percent_of_the_mean_size": 5.4, "mean_absolute_difference_in_changes_between_members_as_percent_of_their_mean_size": 8.5}, "HSE06 against r²SCAN+rVV10": {"on_each_member's_sign": {"agree": 6, "disagree": 0}, "on_each_pair's_order": {"agree": 15, "disagree": 0}, "mean_difference": -0.5, "mean_absolute_difference_as_percent_of_the_mean_size": 1.2, "mean_absolute_difference_in_changes_between_members_as_percent_of_their_mean_size": 4.7}}}]}